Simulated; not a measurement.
{"formula": "Sn4OSe3", "space_group": "Pmn2_1", "property": "band gap", "method": {"name": "HSE06, without phonons or spin–orbit coupling, but for the values that name the coupling", "program": "dft", "known_error": "In our tests on 27 semiconductors to which it gave under 1 eV, HSE06 missed the measured gap by 0.2 eV on average."}, "notes": ["HSE06's band edges were sought on its k-mesh, at points where the ground state's bands lie at or near their edges, and where its own levels pointed to a narrower gap. So a place that symmetry doesn't fix is usually taken from those bands, and is only rough.", "The change that spin–orbit coupling makes to the gap is from HSE06 made self-consistent with it.", "Coordinates of k are in the reciprocal axes of the conventional cell."], "values": {"band_gap_eV": 0.88, "gap_type": "indirect", "valence_top_at": "zone-boundary point k = (0.5, 0, 0.5)", "conduction_bottom_at": "zone-boundary point k = (0, 0.5, 0)", "least_direct_gap_eV": 1.48, "least_direct_gap_at": "near k = (0, 0.5, 0.38)", "band_gap_with_spin_orbit_eV": 0.84, "least_direct_gap_with_spin_orbit_eV": 1.45}, "structure": {"cell": {"a": 10.146, "b": 7.063, "c": 6.082}, "sites": [["Sn", "2a", 0, 0.1017, 0], ["Sn", "2a", 0, 0.7349, 0.4589], ["Sn", "4b", 0.1815, 0.7116, 0.9582], ["O", "2a", 0, 0.6506, 0.7902], ["Se", "2a", 0, 0.105, 0.5574], ["Se", "4b", 0.2151, 0.3353, 0.0432]], "relaxed_in": "r²SCAN+rVV10", "starting_structure": "a calculated one from the Alexandria database"}, "ground_state": {"method": "r²SCAN+rVV10", "program": "dft", "energy_above_hull_meV_per_atom": 124, "band_gap_eV": 0.63, "band_gap_with_spin_orbit_eV": 0.6, "magnetic_order": "none"}, "run_times": {"this_property": ["HSE06 single point with band energies (16 atoms, 54 k-points, bands at 9 k-points): 43 s on 32 vCPUs (Intel Xeon).", "HSE06 single point with band energies (16 atoms, 12 k-points, bands at 2 k-points): 23 s on 16 vCPUs (Intel Xeon).", "HSE06+SOC single point with band energies (16 atoms, 12 k-points, bands at 2 k-points): 85 s on 32 vCPUs (AMD EPYC).", "Together these used 74 vCPU-minutes."]}}